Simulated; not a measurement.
{"series": "on Si(100)-(2×1), with one H on each dimer atom: SiL₄ swaps L for the hydrogen of Si–H", "what_changes": "the ligand L", "about": "These values are gathered from the members' own records, and the series may have further members that aren't given here. A pair of members is compared in the methods that have both. The methods disagree on it if two put it in opposite orders, each by more than any stated margin, and it's otherwise too close to tell if one is within that margin. Signs are counted likewise. A percentage is null where the mean size is within the margin. Agreement between methods doesn't show that they're right.", "quantities": [{"quantity": "the barrier from the lowest earlier minimum on the surface to the saddle, in eV", "methods_and_checks": ["Plane-wave PAW DFT on slabs in VASP 6.6.1, with no zero-point terms. A learned potential proposed the structures, r²SCAN+rVV10 converged them, and any other method is a single point on those. This sort of step hasn't been checked against measurements. Where 17 of our saddles' energies from the gas were set against experiments, mostly for small molecules on silicon and metals, r²SCAN+rVV10 was off by 0.38 eV on average (70% of their mean size), and too low in 16. On the same structures the error was 0.30 eV (55%) in rev-vdW-DF2, 0.28 eV (51%) in RPBE. These checks, and any counts of repeated searches, are from calculations in our DFT code, another code. On our DFT code's structures for 81 cases, VASP's barriers and energies differed from that code's by a mean 0.016 eV in r²SCAN+rVV10 (1.4% of their mean size), by 0.009 eV or less in HSE06-D3(BJ) and RPBE (under 1%), and by 0.031 eV in rev-vdW-DF2 (3%). In the 38 quickest of 64 cases that were repeated whole, r²SCAN+rVV10's values differed by a median 0.013 eV (1%). But three of those searches ended with another path or site, and had values up to fourfold, or 1.5 eV, apart. RPBE has no dispersion term, so can put a state that dispersion binds, as it does a large adsorbed molecule, far too high. The methods' agreement is therefore also counted without it. A value “on a cluster” is a hybrid's on the slab, corrected to the named method on a cluster that is cut from it, and so isn't independent of that hybrid's."], "members": [{"member": "Cl", "r²SCAN+rVV10": 1.67, "CCSD(T) on a cluster": 1.83, "HSE06-D3(BJ)": 1.57, "rev-vdW-DF2": 1.49, "RPBE": 2.14, "ωB97M-V on a cluster": 1.75}, {"member": "OEt", "note": "Its own record lists a doubt.", "r²SCAN+rVV10": 1.37, "HSE06-D3(BJ)": 1.39, "rev-vdW-DF2": 1.28, "RPBE": 2.28, "ωB97M-V on a cluster": 1.39}], "agreement": {"margin": 0.03, "all methods but CCSD(T) on a cluster and RPBE and ωB97M-V on a cluster": {"on_each_member's_sign": {"agree": 2, "disagree": 0}, "on_each_pair's_order": {"agree": 1, "disagree": 0}}, "all methods": {"on_each_member's_sign": {"agree": 2, "disagree": 0}, "on_each_pair's_order": {"agree": 0, "disagree": 1}}, "HSE06-D3(BJ) against r²SCAN+rVV10": {"on_each_member's_sign": {"agree": 2, "disagree": 0}, "on_each_pair's_order": {"agree": 1, "disagree": 0}, "mean_difference": -0.04, "mean_absolute_difference_as_percent_of_the_mean_size": 3.9, "mean_absolute_difference_in_changes_between_members_as_percent_of_their_mean_size": 40.0}, "rev-vdW-DF2 against r²SCAN+rVV10": {"on_each_member's_sign": {"agree": 2, "disagree": 0}, "on_each_pair's_order": {"agree": 1, "disagree": 0}, "mean_difference": -0.135, "mean_absolute_difference_as_percent_of_the_mean_size": 8.9, "mean_absolute_difference_in_changes_between_members_as_percent_of_their_mean_size": 30.0}, "RPBE against r²SCAN+rVV10": {"on_each_member's_sign": {"agree": 2, "disagree": 0}, "on_each_pair's_order": {"agree": 0, "disagree": 1}, "mean_difference": 0.69, "mean_absolute_difference_as_percent_of_the_mean_size": 45.4, "mean_absolute_difference_in_changes_between_members_as_percent_of_their_mean_size": 146.7}, "ωB97M-V on a cluster against r²SCAN+rVV10": {"on_each_member's_sign": {"agree": 2, "disagree": 0}, "on_each_pair's_order": {"agree": 1, "disagree": 0}, "mean_difference": 0.05, "mean_absolute_difference_as_percent_of_the_mean_size": 3.3, "mean_absolute_difference_in_changes_between_members_as_percent_of_their_mean_size": 20.0}}}, {"quantity": "the largest rise on the whole way from the reactants to the products, any desorption included, in eV", "methods_and_checks": ["Plane-wave PAW DFT on slabs in VASP 6.6.1, with no zero-point terms. A learned potential proposed the structures, r²SCAN+rVV10 converged them, and any other method is a single point on those. This sort of step hasn't been checked against measurements. Where 17 of our saddles' energies from the gas were set against experiments, mostly for small molecules on silicon and metals, r²SCAN+rVV10 was off by 0.38 eV on average (70% of their mean size), and too low in 16. On the same structures the error was 0.30 eV (55%) in rev-vdW-DF2, 0.28 eV (51%) in RPBE. These checks, and any counts of repeated searches, are from calculations in our DFT code, another code. On our DFT code's structures for 81 cases, VASP's barriers and energies differed from that code's by a mean 0.016 eV in r²SCAN+rVV10 (1.4% of their mean size), by 0.009 eV or less in HSE06-D3(BJ) and RPBE (under 1%), and by 0.031 eV in rev-vdW-DF2 (3%). In the 38 quickest of 64 cases that were repeated whole, r²SCAN+rVV10's values differed by a median 0.013 eV (1%). But three of those searches ended with another path or site, and had values up to fourfold, or 1.5 eV, apart. RPBE has no dispersion term, so can put a state that dispersion binds, as it does a large adsorbed molecule, far too high. The methods' agreement is therefore also counted without it. A value “on a cluster” is a hybrid's on the slab, corrected to the named method on a cluster that is cut from it, and so isn't independent of that hybrid's."], "members": [{"member": "Cl", "r²SCAN+rVV10": 1.67, "CCSD(T) on a cluster": 1.83, "HSE06-D3(BJ)": 1.57, "rev-vdW-DF2": 1.49, "RPBE": 2.39, "ωB97M-V on a cluster": 1.75}, {"member": "OEt", "note": "Its own record lists a doubt.", "r²SCAN+rVV10": 1.37, "HSE06-D3(BJ)": 1.39, "rev-vdW-DF2": 1.28, "RPBE": 2.64, "ωB97M-V on a cluster": 1.39}], "agreement": {"margin": 0.03, "all methods but CCSD(T) on a cluster and RPBE and ωB97M-V on a cluster": {"on_each_member's_sign": {"agree": 2, "disagree": 0}, "on_each_pair's_order": {"agree": 1, "disagree": 0}}, "all methods": {"on_each_member's_sign": {"agree": 2, "disagree": 0}, "on_each_pair's_order": {"agree": 0, "disagree": 1}}, "HSE06-D3(BJ) against r²SCAN+rVV10": {"on_each_member's_sign": {"agree": 2, "disagree": 0}, "on_each_pair's_order": {"agree": 1, "disagree": 0}, "mean_difference": -0.04, "mean_absolute_difference_as_percent_of_the_mean_size": 3.9, "mean_absolute_difference_in_changes_between_members_as_percent_of_their_mean_size": 40.0}, "rev-vdW-DF2 against r²SCAN+rVV10": {"on_each_member's_sign": {"agree": 2, "disagree": 0}, "on_each_pair's_order": {"agree": 1, "disagree": 0}, "mean_difference": -0.135, "mean_absolute_difference_as_percent_of_the_mean_size": 8.9, "mean_absolute_difference_in_changes_between_members_as_percent_of_their_mean_size": 30.0}, "RPBE against r²SCAN+rVV10": {"on_each_member's_sign": {"agree": 2, "disagree": 0}, "on_each_pair's_order": {"agree": 0, "disagree": 1}, "mean_difference": 0.995, "mean_absolute_difference_as_percent_of_the_mean_size": 65.5, "mean_absolute_difference_in_changes_between_members_as_percent_of_their_mean_size": 183.3}, "ωB97M-V on a cluster against r²SCAN+rVV10": {"on_each_member's_sign": {"agree": 2, "disagree": 0}, "on_each_pair's_order": {"agree": 1, "disagree": 0}, "mean_difference": 0.05, "mean_absolute_difference_as_percent_of_the_mean_size": 3.3, "mean_absolute_difference_in_changes_between_members_as_percent_of_their_mean_size": 20.0}}}, {"quantity": "the saddle's energy from the gas, in eV", "methods_and_checks": ["Plane-wave PAW DFT on slabs in VASP 6.6.1, with no zero-point terms. A learned potential proposed the structures, r²SCAN+rVV10 converged them, and any other method is a single point on those. This sort of step hasn't been checked against measurements. Where 17 of our saddles' energies from the gas were set against experiments, mostly for small molecules on silicon and metals, r²SCAN+rVV10 was off by 0.38 eV on average (70% of their mean size), and too low in 16. On the same structures the error was 0.30 eV (55%) in rev-vdW-DF2, 0.28 eV (51%) in RPBE. These checks, and any counts of repeated searches, are from calculations in our DFT code, another code. On our DFT code's structures for 81 cases, VASP's barriers and energies differed from that code's by a mean 0.016 eV in r²SCAN+rVV10 (1.4% of their mean size), by 0.009 eV or less in HSE06-D3(BJ) and RPBE (under 1%), and by 0.031 eV in rev-vdW-DF2 (3%). In the 38 quickest of 64 cases that were repeated whole, r²SCAN+rVV10's values differed by a median 0.013 eV (1%). But three of those searches ended with another path or site, and had values up to fourfold, or 1.5 eV, apart. RPBE has no dispersion term, so can put a state that dispersion binds, as it does a large adsorbed molecule, far too high. The methods' agreement is therefore also counted without it. A value “on a cluster” is a hybrid's on the slab, corrected to the named method on a cluster that is cut from it, and so isn't independent of that hybrid's."], "members": [{"member": "Cl", "r²SCAN+rVV10": 1.36, "CCSD(T) on a cluster": 1.42, "HSE06-D3(BJ)": 1.12, "rev-vdW-DF2": 1.15, "RPBE": 2.39, "ωB97M-V on a cluster": 1.33}, {"member": "OEt", "note": "Its own record lists a doubt.", "r²SCAN+rVV10": 0.79, "HSE06-D3(BJ)": 0.68, "rev-vdW-DF2": 0.68, "RPBE": 2.64, "ωB97M-V on a cluster": 0.72}], "agreement": {"margin": 0.03, "all methods but CCSD(T) on a cluster and RPBE and ωB97M-V on a cluster": {"on_each_member's_sign": {"agree": 2, "disagree": 0}, "on_each_pair's_order": {"agree": 1, "disagree": 0}}, "all methods": {"on_each_member's_sign": {"agree": 2, "disagree": 0}, "on_each_pair's_order": {"agree": 0, "disagree": 1}}, "HSE06-D3(BJ) against r²SCAN+rVV10": {"on_each_member's_sign": {"agree": 2, "disagree": 0}, "on_each_pair's_order": {"agree": 1, "disagree": 0}, "mean_difference": -0.175, "mean_absolute_difference_as_percent_of_the_mean_size": 16.3, "mean_absolute_difference_in_changes_between_members_as_percent_of_their_mean_size": 22.8}, "rev-vdW-DF2 against r²SCAN+rVV10": {"on_each_member's_sign": {"agree": 2, "disagree": 0}, "on_each_pair's_order": {"agree": 1, "disagree": 0}, "mean_difference": -0.16, "mean_absolute_difference_as_percent_of_the_mean_size": 14.9, "mean_absolute_difference_in_changes_between_members_as_percent_of_their_mean_size": 17.5}, "RPBE against r²SCAN+rVV10": {"on_each_member's_sign": {"agree": 2, "disagree": 0}, "on_each_pair's_order": {"agree": 0, "disagree": 1}, "mean_difference": 1.44, "mean_absolute_difference_as_percent_of_the_mean_size": 134.0, "mean_absolute_difference_in_changes_between_members_as_percent_of_their_mean_size": 143.9}, "ωB97M-V on a cluster against r²SCAN+rVV10": {"on_each_member's_sign": {"agree": 2, "disagree": 0}, "on_each_pair's_order": {"agree": 1, "disagree": 0}, "mean_difference": -0.05, "mean_absolute_difference_as_percent_of_the_mean_size": 4.7, "mean_absolute_difference_in_changes_between_members_as_percent_of_their_mean_size": 7.0}}}, {"quantity": "the adsorption energy, in eV", "methods_and_checks": ["Plane-wave PAW DFT on slabs in VASP 6.6.1, with no zero-point terms. A learned potential proposed the structures, r²SCAN+rVV10 converged them, and any other method is a single point on those. This sort of step hasn't been checked against measurements. Where 17 of our saddles' energies from the gas were set against experiments, mostly for small molecules on silicon and metals, r²SCAN+rVV10 was off by 0.38 eV on average (70% of their mean size), and too low in 16. On the same structures the error was 0.30 eV (55%) in rev-vdW-DF2, 0.28 eV (51%) in RPBE. These checks, and any counts of repeated searches, are from calculations in our DFT code, another code. On our DFT code's structures for 81 cases, VASP's barriers and energies differed from that code's by a mean 0.016 eV in r²SCAN+rVV10 (1.4% of their mean size), by 0.009 eV or less in HSE06-D3(BJ) and RPBE (under 1%), and by 0.031 eV in rev-vdW-DF2 (3%). In the 38 quickest of 64 cases that were repeated whole, r²SCAN+rVV10's values differed by a median 0.013 eV (1%). But three of those searches ended with another path or site, and had values up to fourfold, or 1.5 eV, apart. RPBE has no dispersion term, so can put a state that dispersion binds, as it does a large adsorbed molecule, far too high. The methods' agreement is therefore also counted without it. A value “on a cluster” is a hybrid's on the slab, corrected to the named method on a cluster that is cut from it, and so isn't independent of that hybrid's."], "members": [{"member": "Cl", "r²SCAN+rVV10": -0.31, "CCSD(T) on a cluster": -0.41, "HSE06-D3(BJ)": -0.45, "rev-vdW-DF2": -0.34, "RPBE": 0.24, "ωB97M-V on a cluster": -0.42}, {"member": "OEt", "note": "Its own record lists a doubt.", "r²SCAN+rVV10": -0.58, "HSE06-D3(BJ)": -0.71, "rev-vdW-DF2": -0.61, "RPBE": 0.36, "ωB97M-V on a cluster": -0.67}], "agreement": {"margin": 0.03, "all methods but CCSD(T) on a cluster and RPBE and ωB97M-V on a cluster": {"on_each_member's_sign": {"agree": 2, "disagree": 0}, "on_each_pair's_order": {"agree": 1, "disagree": 0}}, "all methods": {"on_each_member's_sign": {"agree": 0, "disagree": 2}, "on_each_pair's_order": {"agree": 0, "disagree": 1}}, "HSE06-D3(BJ) against r²SCAN+rVV10": {"on_each_member's_sign": {"agree": 2, "disagree": 0}, "on_each_pair's_order": {"agree": 1, "disagree": 0}, "mean_difference": -0.135, "mean_absolute_difference_as_percent_of_the_mean_size": 30.3, "mean_absolute_difference_in_changes_between_members_as_percent_of_their_mean_size": 3.7}, "rev-vdW-DF2 against r²SCAN+rVV10": {"on_each_member's_sign": {"agree": 2, "disagree": 0}, "on_each_pair's_order": {"agree": 1, "disagree": 0}, "mean_difference": -0.03, "mean_absolute_difference_as_percent_of_the_mean_size": 6.7, "mean_absolute_difference_in_changes_between_members_as_percent_of_their_mean_size": 0.0}, "RPBE against r²SCAN+rVV10": {"on_each_member's_sign": {"agree": 0, "disagree": 2}, "on_each_pair's_order": {"agree": 0, "disagree": 1}, "mean_difference": 0.745, "mean_absolute_difference_as_percent_of_the_mean_size": 167.4, "mean_absolute_difference_in_changes_between_members_as_percent_of_their_mean_size": 144.4}, "ωB97M-V on a cluster against r²SCAN+rVV10": {"on_each_member's_sign": {"agree": 2, "disagree": 0}, "on_each_pair's_order": {"agree": 1, "disagree": 0}, "mean_difference": -0.1, "mean_absolute_difference_as_percent_of_the_mean_size": 22.5, "mean_absolute_difference_in_changes_between_members_as_percent_of_their_mean_size": 7.4}}}, {"quantity": "the reaction energy, in eV", "methods_and_checks": ["Plane-wave PAW DFT on slabs in VASP 6.6.1, with no zero-point terms. A learned potential proposed the structures, r²SCAN+rVV10 converged them, and any other method is a single point on those. This sort of step hasn't been checked against measurements. Where 17 of our saddles' energies from the gas were set against experiments, mostly for small molecules on silicon and metals, r²SCAN+rVV10 was off by 0.38 eV on average (70% of their mean size), and too low in 16. On the same structures the error was 0.30 eV (55%) in rev-vdW-DF2, 0.28 eV (51%) in RPBE. These checks, and any counts of repeated searches, are from calculations in our DFT code, another code. On our DFT code's structures for 81 cases, VASP's barriers and energies differed from that code's by a mean 0.016 eV in r²SCAN+rVV10 (1.4% of their mean size), by 0.009 eV or less in HSE06-D3(BJ) and RPBE (under 1%), and by 0.031 eV in rev-vdW-DF2 (3%). In the 38 quickest of 64 cases that were repeated whole, r²SCAN+rVV10's values differed by a median 0.013 eV (1%). But three of those searches ended with another path or site, and had values up to fourfold, or 1.5 eV, apart. RPBE has no dispersion term, so can put a state that dispersion binds, as it does a large adsorbed molecule, far too high. The methods' agreement is therefore also counted without it. A value “on a cluster” is a hybrid's on the slab, corrected to the named method on a cluster that is cut from it, and so isn't independent of that hybrid's."], "members": [{"member": "Cl", "r²SCAN+rVV10": -0.06, "CCSD(T) on a cluster": -0.1, "HSE06-D3(BJ)": -0.13, "rev-vdW-DF2": -0.12, "RPBE": -0.04, "ωB97M-V on a cluster": -0.11}, {"member": "OEt", "note": "Its own record lists a doubt.", "r²SCAN+rVV10": 0.34, "HSE06-D3(BJ)": 0.29, "rev-vdW-DF2": 0.24, "RPBE": 0.32}], "agreement": {"margin": 0.03, "all methods but CCSD(T) on a cluster and RPBE and ωB97M-V on a cluster": {"on_each_member's_sign": {"agree": 2, "disagree": 0}, "on_each_pair's_order": {"agree": 1, "disagree": 0}}, "all methods": {"on_each_member's_sign": {"agree": 2, "disagree": 0}, "on_each_pair's_order": {"agree": 1, "disagree": 0}}, "HSE06-D3(BJ) against r²SCAN+rVV10": {"on_each_member's_sign": {"agree": 2, "disagree": 0}, "on_each_pair's_order": {"agree": 1, "disagree": 0}, "mean_difference": -0.06, "mean_absolute_difference_as_percent_of_the_mean_size": 30.0, "mean_absolute_difference_in_changes_between_members_as_percent_of_their_mean_size": 5.0}, "rev-vdW-DF2 against r²SCAN+rVV10": {"on_each_member's_sign": {"agree": 2, "disagree": 0}, "on_each_pair's_order": {"agree": 1, "disagree": 0}, "mean_difference": -0.08, "mean_absolute_difference_as_percent_of_the_mean_size": 40.0, "mean_absolute_difference_in_changes_between_members_as_percent_of_their_mean_size": 10.0}, "RPBE against r²SCAN+rVV10": {"on_each_member's_sign": {"agree": 2, "disagree": 0}, "on_each_pair's_order": {"agree": 1, "disagree": 0}, "mean_difference": 0.0, "mean_absolute_difference_as_percent_of_the_mean_size": 10.0, "mean_absolute_difference_in_changes_between_members_as_percent_of_their_mean_size": 10.0}}}]}